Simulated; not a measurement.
{"formula": "MgPt9Sb2", "space_group": "P4/mmm", "property": "relaxed structure and formation energy", "method": {"name": "r²SCAN", "program": "our DFT code", "known_error": "On alloys and other crystals with few anions or none in our tests, it missed measured formation enthalpies by 0.05 eV per atom and volumes by 1.5% on average. Its competing phases and elements may have used any of our builds. Put on one zero, their energies agreed within 0.13 meV per atom in nine of ten, but about one magnetic run in fifty ended in another state."}, "notes": ["A learned potential took the relaxation's first steps, and DFT finished it. No distortion of lower symmetry was looked for, except any that an order of spins or orbitals brings, so the crystal may be unstable against one.", "The values with spin–orbit coupling rest on a further run, with no atom moved. All the others leave it out. In our tests on six compounds, our DFT code and VASP differed by 0.01 eV per atom on average in the coupling's effect on the formation energy.", "The hull is built from a list of measured and predicted phases of these elements, in the same method. Most of those were relaxed by a learned potential and then loosely by DFT, which in a few left the potential's cell as it was.", "In our tests the cohesive energies of 22 transition metals missed by 0.4 eV per atom on average, and a compound carries its elements' errors in proportion.", "The states at the Fermi level are averaged over about 0.1 eV.", "A label such as Pt1 counts that element's sites, in the structure's order.", "The formation energy is relative to hcp Mg, fcc Pt and rhombohedral Sb.", "Our list of phases has no other structure of this formula, so none was compared."], "structure": {"cell": {"a": 4.001, "c": 12.095}, "sites": [["Mg", "1a", 0, 0, 0], ["Pt", "1c", 0.5, 0.5, 0], ["Pt", "2e", 0, 0.5, 0.5], ["Pt", "2h", 0.5, 0.5, 0.3359], ["Pt", "4i", 0, 0.5, 0.1616], ["Sb", "2g", 0, 0, 0.3207]], "relaxed_in": "r²SCAN", "before_relaxation": {"source": "a calculated one from the Alexandria database", "space_group": "P4/mmm", "cell": {"a": 4.035, "c": 12.177}, "sites": [["Mg", "1a", 0, 0, 0], ["Pt", "1c", 0.5, 0.5, 0], ["Pt", "2e", 0, 0.5, 0.5], ["Pt", "2h", 0.5, 0.5, 0.3356], ["Pt", "4i", 0, 0.5, 0.1616], ["Sb", "2g", 0, 0, 0.321]]}}, "values": {"formation_energy_eV_per_atom": -0.344, "energy_above_hull_meV_per_atom": 59, "cohesive_energy_eV_per_atom": 5.17, "band_gap_eV": 0.0, "states_at_fermi_level_per_eV_per_atom": 0.37, "unenhanced_sommerfeld_coefficient_mJ_per_K2_per_mol_of_atoms": 0.88, "density_g_per_cm3": 17.36, "volume_Å3_per_atom": 16.13, "magnetic_order": "none", "formation_energy_with_spin_orbit_eV_per_atom": -0.306, "band_gap_with_spin_orbit_eV": 0.0, "states_at_fermi_level_with_spin_orbit_per_eV_per_atom": 0.42, "dimensions_of_bonding": 3, "is_polar": false, "nearest_neighbours_Å": {"Pt–Sb": 2.78, "Mg–Pt": 2.8, "Pt–Pt": 2.8}, "neighbours": {"Mg": "12 Pt (8 at 2.80 and 4 at 2.83 Å) [cuboctahedron]", "Pt1": "8 Pt at 2.80 Å and 4 Mg at 2.83 Å [cuboctahedron]", "Pt2": "8 Pt (4 at 2.82 and 4 at 2.83 Å) and 4 Sb at 2.95 Å [cuboctahedron]", "Pt3": "8 Pt (4 at 2.82 and 4 at 2.91 Å) and 4 Sb at 2.83 Å [cuboctahedron]", "Pt4": "2 Sb at 2.78 Å, 2 Mg at 2.80 Å and 8 Pt (2 at 2.80, 4 at 2.83 and 2 at 2.91 Å)", "Sb": "12 Pt (4 at 2.78, 4 at 2.83 and 4 at 2.95 Å) [cuboctahedron]"}, "shortest_distances_of_other_pairs_Å": {"Mg–Sb": 3.88}, "lowest_mixture_of_other_formulas": [{"formula": "Pt5Sb2", "space_group": "Cmcm", "share_of_atoms": 0.389, "formation_energy_eV_per_atom": -0.302, "structure_is_by_analogy": true}, {"formula": "MgPt5Sb", "space_group": "P4/mmm", "share_of_atoms": 0.389, "formation_energy_eV_per_atom": -0.535, "structure_is_by_analogy": true}, {"formula": "MgPt7", "space_group": "Fm-3m", "share_of_atoms": 0.222, "formation_energy_eV_per_atom": -0.348, "structure_is_from": "the Materials Project"}], "energy_above_that_mixture_meV_per_atom": 59}, "notes_on_the_results": {"notes": ["The relaxed crystal is itself among the listed phases, one from Alexandria.", "No lower state came from starting with parallel spins."]}, "run_times": {"relaxation_and_ground_state": ["The learned potential PET-MAD, first guess at the structure, which DFT may not use (12 atoms): 13 s on 4 vCPUs (AMD EPYC).", "Our DFT code, r²SCAN single point, 5 runs (12 atoms): from 15 s (243 k-points, light settings) to 29 s (243 k-points, spin-polarised, light settings) on 4 vCPUs (Intel Xeon), summing to 1.9 min.", "Our DFT code, r²SCAN relaxation (12 atoms, 243 k-points, 5 steps): 5 s on 16 vCPUs (AMD EPYC).", "Our DFT code, r²SCAN single point with band energies (12 atoms, 256 k-points, bands at 115 k-points): 9 s on 16 vCPUs (Intel Xeon).", "Our DFT code, r²SCAN single point with density of states (12 atoms, 147 k-points, 1,176-point k-mesh for the density of states): 12 s on 16 vCPUs (Intel Xeon).", "Our DFT code, r²SCAN+SOC single point with density of states (12 atoms, 147 k-points, 1,176-point k-mesh for the density of states): 17 s on 16 vCPUs (AMD EPYC).", "Together these used 20 vCPU-minutes."]}}